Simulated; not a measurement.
{"formula": "KNa2", "space_group": "P6_3/mmc", "property": "plasma frequency and Fermi velocity", "method": {"name": "r²SCAN", "program": "The DFT code and BoltzTraP2 26.3.1", "known_error": "In our tests on 28 metals, its plasma frequencies missed the measured ones by 13% in the median and were mostly too high, most of all in the magnets Fe and FeSn, at 1.7 and 2.6 times the measured."}, "notes": ["BoltzTraP2 interpolated the bands from 1320 irreducible k-points. The sums over the Fermi surface are at 300 K, without spin–orbit coupling. The plasma frequency is Drude's, unscreened. All electrons are taken to have one mean free path λ, which isn't calculated. Correlations that make electrons heavier are left out."], "values": {"plasma_frequency_eV": 3.95, "rms_fermi_velocity_1e5_m_per_s": 7.35, "resistivity_times_mean_free_path_1e-16_ohm_m2": 23.7, "lowest_plasma_frequency_eV": 3.85, "highest_plasma_frequency_eV": 3.99, "resistivity_times_mean_free_path_along_best_axis_1e-16_ohm_m2": 23.1, "resistivity_times_mean_free_path_along_worst_axis_1e-16_ohm_m2": 25.1}, "structure": {"cell": {"a": 7.475, "c": 12.242}, "sites": [["K", "4f", "1/3", "2/3", 0.0619], ["Na", "2a", 0, 0, 0], ["Na", "6h", 0.8326, 0.6652, 0.25]], "relaxed_in": "r²SCAN", "starting_structure": "a calculated one from the Materials Project"}, "ground_state": {"method": "r²SCAN", "program": "dft", "energy_above_hull_meV_per_atom": 0, "magnetic_order": "none"}, "notes_on_the_results": {"notes": ["The plasma frequency is 3.99 eV in the ab plane and 3.85 along c, with a root mean square of 3.95. On their own k-mesh, these sums have 0.54 states per eV and atom at the Fermi level.", "The resistivity times λ is 23.1 × 10⁻¹⁶ Ω m² in the ab plane and 25.1 along c, with a harmonic mean of 23.7."]}, "run_times": {"this_property": ["r²SCAN single point with band energies, 11 runs (12 atoms, 108 k-points): from 9 s (bands at 24 k-points) to 71 s (bands at 1,320 k-points) on 16 vCPUs (AMD EPYC), summing to 4.4 min.", "BoltzTraP2, band interpolation and Boltzmann transport, 6 runs (12 atoms, 8 bands): from 4 s (24 irreducible k-points) to 15 s (1,320 irreducible k-points) on 4 vCPUs, summing to 39 s.", "Together these used 74 vCPU-minutes."]}}